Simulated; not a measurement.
{"formula": "Sr3AlP3", "space_group": "Cmce", "property": "infrared spectrum", "method": {"name": "r²SCAN+rVV10, from the harmonic vibrations at Γ and the Born charges, with the response to a field in r²SCAN", "program": "dft", "known_error": "In our tests of r²SCAN on 200 measured infrared and Raman lines of 41 crystals, half of the frequencies were within 1.6% and nine in ten within 7%, soft ones worst, but no intensity was compared with a measurement."}, "notes": ["By symmetry, the optical modes are 11Ag + 10B1g + 10B2g + 11B3g, seen in Raman spectra alone; 11B1u + 11B2u + 8B3u, seen in infrared spectra alone; and 9Au, seen in neither.", "Only a few kinds of bond are examined in naming a mode's motion, so it may also stretch others.", "The lines are at their harmonic, transverse frequencies. Stability away from Γ wasn't calculated. Intensities are areas, averaged over directions and for a mole of the formula as it's written. A relative one has the largest as 100, and is null where symmetry forbids the line. Brackets give the direction of the field that is absorbed. Only the main shares of the kinetic energy are given.", "The remaining notes are on the crystal's structure and ground state.", "The gap in r²SCAN+rVV10 is typically 20 to 30% too narrow, by our tests."], "caution": "Some of these results are doubtful; see the notes after them.", "structure": {"cell": {"a": 18.642, "b": 6.435, "c": 12.372}, "sites": [["Sr", "8f", 0, 0.1688, 0.1529], ["Sr", "16g", 0.1772, 0.1848, 0.8684], ["Al", "8d", 0.4159, 0, 0], ["P", "8f", 0, 0.2075, 0.4003], ["P", "16g", 0.1576, 0.2004, 0.6189]], "relaxed_in": "r²SCAN+rVV10", "starting_structure": "a calculated one from the Alexandria database"}, "values": {"infrared_active_lines": 30, "strongest_line_cm-1": 371, "its_intensity_km_per_mol": 685, "total_intensity_km_per_mol": 3812, "highest_polar_longitudinal_frequency_cm-1": 425, "lines": [{"frequency_cm-1": 55, "symmetry": "Au", "relative_intensity": null, "raman_active": false, "kinetic_energy": "Sr 72%, P 23%"}, {"frequency_cm-1": 56, "symmetry": "B1g", "relative_intensity": null, "raman_active": true, "kinetic_energy": "Sr 79%, P 17%"}, {"frequency_cm-1": 57, "symmetry": "B1u (∥ c)", "relative_intensity": 0, "raman_active": false, "kinetic_energy": "Sr 65%, P 27%"}, {"frequency_cm-1": 67, "symmetry": "B2g", "relative_intensity": null, "raman_active": true, "kinetic_energy": "Sr 81%, P 17%"}, {"frequency_cm-1": 77, "symmetry": "B1u (∥ c)", "relative_intensity": 0, "raman_active": false, "kinetic_energy": "Sr 92%"}, {"frequency_cm-1": 78, "symmetry": "Ag", "relative_intensity": null, "raman_active": true, "kinetic_energy": "Sr 87%"}, {"frequency_cm-1": 79, "symmetry": "B1g", "relative_intensity": null, "raman_active": true, "kinetic_energy": "Sr 92%"}, {"frequency_cm-1": 80, "symmetry": "B2u (∥ b)", "relative_intensity": 0, "raman_active": false, "kinetic_energy": "Sr 92%"}, {"frequency_cm-1": 88, "symmetry": "B2g", "relative_intensity": null, "raman_active": true, "kinetic_energy": "Sr 84%"}, {"frequency_cm-1": 92, "symmetry": "B3g", "relative_intensity": null, "raman_active": true, "kinetic_energy": "Sr 93%"}, {"frequency_cm-1": 92, "symmetry": "B1u (∥ c)", "relative_intensity": 1, "raman_active": false, "kinetic_energy": "Sr 94%"}, {"frequency_cm-1": 94, "symmetry": "B2u (∥ b)", "relative_intensity": 0, "raman_active": false, "kinetic_energy": "Sr 92%"}, {"frequency_cm-1": 95, "symmetry": "Au", "relative_intensity": null, "raman_active": false, "kinetic_energy": "Sr 89%"}, {"frequency_cm-1": 97, "symmetry": "B2g", "relative_intensity": null, "raman_active": true, "kinetic_energy": "Sr 85%"}, {"frequency_cm-1": 97, "symmetry": "Ag", "relative_intensity": null, "raman_active": true, "kinetic_energy": "Sr 83%, P 16%"}, {"frequency_cm-1": 100, "symmetry": "B3g", "relative_intensity": null, "raman_active": true, "kinetic_energy": "Sr 95%"}, {"frequency_cm-1": 100, "symmetry": "B3u (∥ a)", "relative_intensity": 4, "raman_active": false, "kinetic_energy": "Sr 90%"}, {"frequency_cm-1": 103, "symmetry": "B3u (∥ a)", "relative_intensity": 0, "raman_active": false, "kinetic_energy": "Sr 92%"}, {"frequency_cm-1": 104, "symmetry": "B1g", "relative_intensity": null, "raman_active": true, "kinetic_energy": "Sr 92%"}, {"frequency_cm-1": 106, "symmetry": "Ag", "relative_intensity": null, "raman_active": true, "kinetic_energy": "Sr 97%"}, {"frequency_cm-1": 113, "symmetry": "B3g", "relative_intensity": null, "raman_active": true, "kinetic_energy": "Sr 94%"}, {"frequency_cm-1": 114, "symmetry": "B1u (∥ c)", "relative_intensity": 1, "raman_active": false, "kinetic_energy": "Sr 90%"}, {"frequency_cm-1": 114, "symmetry": "B2g", "relative_intensity": null, "raman_active": true, "kinetic_energy": "Sr 91%"}, {"frequency_cm-1": 115, "symmetry": "Au", "relative_intensity": null, "raman_active": false, "kinetic_energy": "Sr 93%"}, {"frequency_cm-1": 116, "symmetry": "B2u (∥ b)", "relative_intensity": 0, "raman_active": false, "kinetic_energy": "Sr 93%"}, {"frequency_cm-1": 121, "symmetry": "B1g", "relative_intensity": null, "raman_active": true, "kinetic_energy": "Sr 79%"}, {"frequency_cm-1": 122, "symmetry": "B2u (∥ b)", "relative_intensity": 0, "raman_active": false, "kinetic_energy": "Sr 84%"}, {"frequency_cm-1": 122, "symmetry": "Ag", "relative_intensity": null, "raman_active": true, "kinetic_energy": "Sr 97%"}, {"frequency_cm-1": 128, "symmetry": "B3g", "relative_intensity": null, "raman_active": true, "kinetic_energy": "Sr 93%"}, {"frequency_cm-1": 132, "symmetry": "B3u (∥ a)", "relative_intensity": 14, "raman_active": false, "kinetic_energy": "Sr 92%"}, {"frequency_cm-1": 134, "symmetry": "Au", "relative_intensity": null, "raman_active": false, "kinetic_energy": "Sr 95%"}, {"frequency_cm-1": 137, "symmetry": "B3g", "relative_intensity": null, "raman_active": true, "kinetic_energy": "Sr 97%"}, {"frequency_cm-1": 137, "symmetry": "Ag", "relative_intensity": null, "raman_active": true, "kinetic_energy": "Sr 95%"}, {"frequency_cm-1": 155, "symmetry": "B3u (∥ a)", "relative_intensity": 42, "raman_active": false, "kinetic_energy": "P 44%, Sr 39%, Al 17%"}, {"frequency_cm-1": 159, "symmetry": "B1g", "relative_intensity": null, "raman_active": true, "kinetic_energy": "P 71%, Sr 26%", "motion": "turns Al₂P₆ groups"}, {"frequency_cm-1": 161, "symmetry": "B2u (∥ b)", "relative_intensity": 93, "raman_active": false, "kinetic_energy": "P 65%, Sr 29%"}, {"frequency_cm-1": 162, "symmetry": "Au", "relative_intensity": null, "raman_active": false, "kinetic_energy": "P 47%, Sr 38%"}, {"frequency_cm-1": 166, "symmetry": "B3g", "relative_intensity": null, "raman_active": true, "kinetic_energy": "P 89%", "motion": "turns Al₂P₆ groups"}, {"frequency_cm-1": 167, "symmetry": "Ag", "relative_intensity": null, "raman_active": true, "kinetic_energy": "P 75%, Sr 25%", "motion": "turns Al₂P₆ groups"}, {"frequency_cm-1": 170, "symmetry": "B2g", "relative_intensity": null, "raman_active": true, "kinetic_energy": "P 71%, Sr 27%", "motion": "turns Al₂P₆ groups"}, {"frequency_cm-1": 171, "symmetry": "B1u (∥ c)", "relative_intensity": 38, "raman_active": false, "kinetic_energy": "P 68%, Sr 29%"}, {"frequency_cm-1": 177, "symmetry": "B2u (∥ b)", "relative_intensity": 5, "raman_active": false, "kinetic_energy": "P 90%", "motion": "bends Al₂P₆ groups"}, {"frequency_cm-1": 178, "symmetry": "B1g", "relative_intensity": null, "raman_active": true, "kinetic_energy": "P 67%, Sr 20%", "motion": "turns Al₂P₆ groups"}, {"frequency_cm-1": 178, "symmetry": "B1u (∥ c)", "relative_intensity": 6, "raman_active": false, "kinetic_energy": "P 76%, Sr 19%"}, {"frequency_cm-1": 180, "symmetry": "B3u (∥ a)", "relative_intensity": 0, "raman_active": false, "kinetic_energy": "P 90%", "motion": "bends Al₂P₆ groups"}, {"frequency_cm-1": 182, "symmetry": "B1u (∥ c)", "relative_intensity": 49, "raman_active": false, "kinetic_energy": "P 67%, Sr 30%"}, {"frequency_cm-1": 183, "symmetry": "B2g", "relative_intensity": null, "raman_active": true, "kinetic_energy": "P 67%, Sr 22%", "motion": "turns Al₂P₆ groups"}, {"frequency_cm-1": 188, "symmetry": "Au", "relative_intensity": null, "raman_active": false, "kinetic_energy": "P 97%", "motion": "bends Al₂P₆ groups"}, {"frequency_cm-1": 192, "symmetry": "B2u (∥ b)", "relative_intensity": 9, "raman_active": false, "kinetic_energy": "P 53%, Al 30%, Sr 17%", "motion": "shifts Al₂P₆ groups"}, {"frequency_cm-1": 200, "symmetry": "Ag", "relative_intensity": null, "raman_active": true, "kinetic_energy": "P 89%", "motion": "bends Al₂P₆ groups"}, {"frequency_cm-1": 209, "symmetry": "B2u (∥ b)", "relative_intensity": 5, "raman_active": false, "kinetic_energy": "P 85%", "motion": "bends Al₂P₆ groups"}, {"frequency_cm-1": 210, "symmetry": "B3g", "relative_intensity": null, "raman_active": true, "kinetic_energy": "P 93%", "motion": "bends Al₂P₆ groups"}, {"frequency_cm-1": 214, "symmetry": "B1u (∥ c)", "relative_intensity": 0, "raman_active": false, "kinetic_energy": "P 73%, Al 22%", "motion": "bends Al₂P₆ groups"}, {"frequency_cm-1": 217, "symmetry": "Au", "relative_intensity": null, "raman_active": false, "kinetic_energy": "P 91%", "motion": "bends Al₂P₆ groups"}, {"frequency_cm-1": 218, "symmetry": "B3g", "relative_intensity": null, "raman_active": true, "kinetic_energy": "P 82%", "motion": "bends Al₂P₆ groups"}, {"frequency_cm-1": 219, "symmetry": "B3u (∥ a)", "relative_intensity": 41, "raman_active": false, "kinetic_energy": "P 91%", "motion": "bends Al₂P₆ groups"}, {"frequency_cm-1": 219, "symmetry": "B2g", "relative_intensity": null, "raman_active": true, "kinetic_energy": "P 77%, Al 19%", "motion": "bends Al₂P₆ groups"}, {"frequency_cm-1": 219, "symmetry": "B2g", "relative_intensity": null, "raman_active": true, "kinetic_energy": "P 75%, Al 23%", "motion": "bends Al₂P₆ groups"}, {"frequency_cm-1": 222, "symmetry": "Ag", "relative_intensity": null, "raman_active": true, "kinetic_energy": "P 77%, Al 20%", "motion": "bends Al₂P₆ groups"}, {"frequency_cm-1": 223, "symmetry": "B1g", "relative_intensity": null, "raman_active": true, "kinetic_energy": "P 74%, Al 21%", "motion": "bends Al₂P₆ groups"}, {"frequency_cm-1": 232, "symmetry": "B1g", "relative_intensity": null, "raman_active": true, "kinetic_energy": "P 83%", "motion": "bends Al₂P₆ groups"}, {"frequency_cm-1": 239, "symmetry": "Ag", "relative_intensity": null, "raman_active": true, "kinetic_energy": "P 85%", "motion": "bends Al₂P₆ groups"}, {"frequency_cm-1": 246, "symmetry": "B1u (∥ c)", "relative_intensity": 0, "raman_active": false, "kinetic_energy": "P 81%", "motion": "bends Al₂P₆ groups"}, {"frequency_cm-1": 251, "symmetry": "B3g", "relative_intensity": null, "raman_active": true, "kinetic_energy": "P 81%", "motion": "bends Al₂P₆ groups"}, {"frequency_cm-1": 257, "symmetry": "B2u (∥ b)", "relative_intensity": 0, "raman_active": false, "kinetic_energy": "P 78%, Al 17%", "motion": "bends Al₂P₆ groups"}, {"frequency_cm-1": 313, "symmetry": "B3u (∥ a)", "relative_intensity": 8, "raman_active": false, "kinetic_energy": "P 99%", "motion": "stretches Al–P"}, {"frequency_cm-1": 317, "symmetry": "Au", "relative_intensity": null, "raman_active": false, "kinetic_energy": "P 97%", "motion": "stretches Al–P"}, {"frequency_cm-1": 336, "symmetry": "B2g", "relative_intensity": null, "raman_active": true, "kinetic_energy": "Al 71%, P 27%", "motion": "stretches Al–P antisymmetrically"}, {"frequency_cm-1": 337, "symmetry": "B1g", "relative_intensity": null, "raman_active": true, "kinetic_energy": "Al 70%, P 28%", "motion": "stretches Al–P antisymmetrically"}, {"frequency_cm-1": 340, "symmetry": "Ag", "relative_intensity": null, "raman_active": true, "kinetic_energy": "P 99%", "motion": "stretches Al–P symmetrically"}, {"frequency_cm-1": 344, "symmetry": "B3g", "relative_intensity": null, "raman_active": true, "kinetic_energy": "P 97%", "motion": "stretches Al–P symmetrically"}, {"frequency_cm-1": 361, "symmetry": "Au", "relative_intensity": null, "raman_active": false, "kinetic_energy": "Al 67%, P 32%", "motion": "stretches Al–P"}, {"frequency_cm-1": 371, "symmetry": "B2g", "relative_intensity": null, "raman_active": true, "kinetic_energy": "Al 61%, P 38%", "motion": "stretches Al–P antisymmetrically"}, {"frequency_cm-1": 371, "symmetry": "B3u (∥ a)", "relative_intensity": 100, "raman_active": false, "kinetic_energy": "Al 67%, P 32%", "motion": "stretches Al–P"}, {"frequency_cm-1": 373, "symmetry": "B1u (∥ c)", "relative_intensity": 57, "raman_active": false, "kinetic_energy": "Al 65%, P 34%", "motion": "stretches Al–P antisymmetrically"}, {"frequency_cm-1": 373, "symmetry": "B1g", "relative_intensity": null, "raman_active": true, "kinetic_energy": "Al 62%, P 36%", "motion": "stretches Al–P antisymmetrically"}, {"frequency_cm-1": 394, "symmetry": "B2u (∥ b)", "relative_intensity": 51, "raman_active": false, "kinetic_energy": "Al 61%, P 37%", "motion": "stretches Al–P antisymmetrically"}, {"frequency_cm-1": 400, "symmetry": "B3g", "relative_intensity": null, "raman_active": true, "kinetic_energy": "Al 64%, P 35%", "motion": "stretches Al–P symmetrically"}, {"frequency_cm-1": 405, "symmetry": "B1u (∥ c)", "relative_intensity": 21, "raman_active": false, "kinetic_energy": "Al 66%, P 33%", "motion": "stretches Al–P"}, {"frequency_cm-1": 412, "symmetry": "Ag", "relative_intensity": null, "raman_active": true, "kinetic_energy": "Al 63%, P 36%", "motion": "stretches Al–P symmetrically"}, {"frequency_cm-1": 419, "symmetry": "B2u (∥ b)", "relative_intensity": 5, "raman_active": false, "kinetic_energy": "Al 58%, P 41%", "motion": "stretches Al–P"}]}, "ground_state": {"method": "r²SCAN+rVV10", "program": "dft", "energy_above_hull_meV_per_atom": 0, "magnetic_order": "none"}, "notes_on_the_results": {"notes": ["The second strongest line, at 161 cm⁻¹, is 93% as strong as the strongest, so a small error could make them change places.", "The Born charges, as means over directions and each element's atoms, are 2.39 for Sr, 2.05 for Al and −3.07 for P. A line's dipole needn't follow from the mean Born charges, since their principal values run from 1.37 to 2.56 for Al and from −3.93 to −2.17 for P.", "The remaining notes are on the crystal's structure and ground state.", "Learned potentials relaxed some other structures of this formula and put them higher, and DFT didn't calculate them, so one may still be lower."]}, "run_times": {"this_property": ["r²SCAN+rVV10 finite-difference Γ-point phonons with their ground state (28 atoms, 45 k-points): 12 min on 16 vCPUs (Intel Xeon).", "r²SCAN DFPT permittivity and Born charges with their ground state (28 atoms, 45 k-points, further k-points of its own for the field's response): 1.9 min on 16 vCPUs (AMD EPYC).", "Together these used 3.7 vCPU-hours."]}}